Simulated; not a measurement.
{"formula": "Ba2Sr3Mg4", "space_group": "P-3m1", "property": "Bader charges", "method": {"name": "r²SCAN, with Bader's analysis of the density", "program": "our DFT code", "known_error": "In our tests on over 100 crystals, our DFT code's and VASP's mean charges of an element differed by 0.01 e in the median, and by about 0.3 e at most, in perchlorates, where our DFT code's match a calculation with all the electrons."}, "notes": ["Sites are numbered by element in the order of the structure's list, and are given only where an element's atoms differ by 0.05 e or more.", "A Bader charge is not an oxidation state: in a salt it's usually smaller, and in an alloy it also counts how the atoms share the space.", "Our own script averages the atoms' charges, and gives any maximum of the density on a bond between two like atoms of a non-metal or metalloid to those atoms.", "Electrons between the atoms, as in an electride, count as an atom's unless the density has a maximum there."], "caution": "The crystal's structure or ground state is in some doubt; see the notes after the results.", "structure": {"cell": {"a": 6.134, "c": 11.464}, "sites": [["Ba", "2d", "1/3", "2/3", 0.2113], ["Sr", "1a", 0, 0, 0], ["Sr", "2d", "1/3", "2/3", 0.5843], ["Mg", "2c", 0, 0, 0.3616], ["Mg", "2d", "1/3", "2/3", 0.9029]], "relaxed_in": "r²SCAN", "starting_structure": "a calculated one from the Alexandria database"}, "values": {"mean_charges_e": {"Ba": 0.84, "Sr": 1.05, "Mg": -1.21}, "charges_of_unlike_sites_e": {"Sr1": 1.15, "Sr2": 1.0, "Mg1": -1.32, "Mg2": -1.1}, "mean_basin_volumes_Å3": {"Ba": 38.0, "Sr": 29.0, "Mg": 52.6}}, "ground_state": {"method": "r²SCAN", "program": "our DFT code", "energy_above_hull_meV_per_atom": 69, "magnetic_order": "ferromagnetic", "kind_of_order_is_decided_in_this_method": false}, "notes_on_the_results": {"notes": ["The remaining notes are on the crystal's structure and ground state.", "The magnetic order is undecided, since a rougher run with opposed spins, which are slight within the atomic spheres, ended near or below parallel spins and wasn't followed up. DFT often gives a metal weak moments that the real one lacks, so this one's may not be real."]}, "run_times": {"this_property": ["Our DFT code, r²SCAN single point with Bader charges (9 atoms, 288 k-points, spin-polarised): 33 s on 16 vCPUs (AMD EPYC)."]}}